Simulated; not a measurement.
{"formula": "Rh3Au2In8", "space_group": "Cmmm", "property": "Mössbauer parameters", "of": {"nucleus": "197Au"}, "method": {"name": "r²SCAN", "program": "dft", "known_error": "Those of linear gold(I) were 11 to 38% too small, and those of square-planar gold(III) up to 1.9 mm/s off, most of all where the measured one is near zero."}, "notes": ["Spin–orbit coupling is left out, which can move the gradients at and beside Au and In. In our tests it moved some heavy elements' by next to nothing, and Bi's in Bi₂Se₃ by over half.", "The line was fitted to shifts from −1.47 to +2.45 mm/s, so one outside that range may be further off."], "structure": {"cell": {"a": 9.068, "b": 13.119, "c": 4.525}, "sites": [["Rh", "2a", 0, 0, 0], ["Rh", "4h", 0.2419, 0, 0.5], ["Au", "4i", 0, 0.2519, 0], ["In", "4j", 0, 0.1245, 0.5], ["In", "4j", 0, 0.3855, 0.5], ["In", "8p", 0.2448, 0.3807, 0]], "relaxed_in": "r²SCAN", "starting_structure": "a calculated one from the Alexandria database"}, "values": {"sites": {"Au": {"isomer_shift_mm_per_s": null, "quadrupole_splitting_mm_per_s": 0.33, "Vzz_1e21_V_per_m2": 3.1, "asymmetry": 0.01, "Vzz_axis": "along b"}}}, "ground_state": {"method": "r²SCAN", "program": "dft", "energy_above_hull_meV_per_atom": 19, "magnetic_order": "none"}, "notes_on_the_results": {"notes": ["The parameters are for atoms at rest. Velocities are for the γ ray of 77.3 keV. The splitting has the sign of eQVzz, for the ground level's tabulated quadrupole moment Q of +547 mb (Stone, IAEA, INDC(NDS)-0833, 2021).", "At Au the isomer shift comes out as +4.13 mm/s.", "At Au, a coarser mesh of k-points changes the quadrupole splitting by 0.05 mm/s.", "By Löwdin's projections in the DFT code, Au's d orbitals hold 9.61 electrons, and dxy + dx²−y² − (dxz + dyz)/2 − dz² is 0.00, with z along the axis of Vzz. These counts move charge from anions to cations, so they compare only between sites with like neighbours, and to about 0.03 electron. A positive imbalance makes Vzz more positive, but uneven p orbitals, which aren't counted, often outweigh it.", "The isomer shift is against a source in Pt, from the density at the nucleus by a straight line that is fitted to the measured shifts of 12 sites. It misses those by nearly a fifth of their range, so the shift isn't given as a value."]}, "run_times": {"this_property": ["r²SCAN single point with electric field gradients (13 atoms, 686 k-points): 80 s on 4 vCPUs (Intel Xeon).", "r²SCAN single point with electric field gradients on a coarser k-mesh as a check (13 atoms, 336 k-points): 34 s on 4 vCPUs (Intel Xeon).", "r²SCAN single point (13 atoms, 336 k-points): 16 s on 16 vCPUs (AMD EPYC).", "Together these used 12 vCPU-minutes."]}}